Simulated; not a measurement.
{"formula": "KCeSeS", "space_group": "R3m", "property": "band gap", "method": {"name": "HSE06, without phonons or spin–orbit coupling", "program": "dft", "known_error": "We have no test on such magnets, and in our tests on 44 magnetic insulators of 3d metals HSE06 missed the measured gap by 0.7 eV on average."}, "notes": ["The least direct gap is taken within one spin.", "HSE06's band edges were sought on its k-mesh, at points where the ground state's bands lie at or near their edges, and where its own levels pointed to a narrower gap. So a place that symmetry doesn't fix is usually taken from those bands, and is only rough.", "Coordinates of k are in the reciprocal axes of the conventional cell.", "The remaining notes are on the crystal's structure and ground state.", "r²SCAN leaves the 4f electron of trivalent Ce at the Fermi level, which can make an insulator a metal. A partly filled 4f shell has several states in r²SCAN, and a calculation can end in one that is up to 0.1 eV per atom above the lowest.", "r²SCAN+rVV10 can choose the wrong magnetic order, or give one to a crystal that really has none."], "caution": "The crystal's structure or ground state is in some doubt; see the notes after the results.", "values": {"band_gap_eV": 3.15, "gap_type": "indirect, but nearly direct", "valence_top_at": "near k = (0.33, 0.33, 0)", "conduction_bottom_at": "zone-boundary point k = (0, 0.5, 1)", "least_direct_gap_eV": 3.16, "least_direct_gap_at": "zone-boundary point k = (0, 0.5, 1)"}, "structure": {"cell": {"a": 4.253, "c": 22.896}, "sites": [["K", "3a", 0, 0, 0], ["Ce", "3a", 0, 0, 0.1649], ["Se", "3a", 0, 0, 0.572], ["S", "3a", 0, 0, 0.7657]], "relaxed_in": "r²SCAN+rVV10", "starting_structure": "a calculated one from the Alexandria database"}, "ground_state": {"method": "r²SCAN+rVV10", "program": "dft", "energy_above_hull_meV_per_atom": 45, "band_gap_eV": 0.91, "magnetic_order": "ferromagnetic", "kind_of_order_is_decided_in_this_method": false}, "notes_on_the_results": {"notes": ["Both edges belong to the majority spin.", "The remaining notes are on the crystal's structure and ground state.", "The magnetic order is undecided, since the lowest states are too close to rank with confidence."]}, "run_times": {"this_property": ["HSE06 single point with band energies (4 atoms, 64 k-points, bands at 5 k-points, spin-polarised): 1.7 min on 16 vCPUs (Intel Xeon)."]}}